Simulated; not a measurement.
{"property": "binding of a point defect to a dislocation", "host": "SiC", "host_structure": "4H", "dislocation": "basal 90° Shockley partial", "burgers_vector": "1/3⟨1-100⟩, 1.78 Å long", "line": "⟨11-20⟩", "glide_plane": "(0001)", "core": "C core", "form": "glide set, with the double-period reconstruction", "defect": "W in place of Si", "series": ["Substitutes for Si, and its vacancy, at the basal 90° Shockley partial (C core; double period) in 4H-SiC, by defect", "W in place of Si at the dislocations of 4H-SiC, by dislocation"], "definition": "The defect's energy in the perfect crystal less that at its best place found at the core, each over the same cell without it, so that a positive value means attraction. The defect is defined by the atoms added and removed, and may take any shape. The main value has the Fermi level at the middle of each method's own gap, and on each side the charge that HSE06 makes stable there, among those found. The cores' own bands keep their filling.", "cell": "A periodic cell of 896 atoms, 12.3 Å long along the line, has two straight dislocations of opposite sign, joined by a ribbon of single Shockley stacking fault. Each lies 19 Å from the nearest other, and the cell was strained to cancel its mean stress, except along the line. The two cores are chemically unlike. One dislocation takes the defect.", "method": "Plane-wave PAW DFT in our DFT code, at 0 K, with no vibrations or spin–orbit coupling. Every run has a cutoff of 330 eV (the middle of its fade, and below the program's default for many elements) and Gaussian smearing of 0.01 eV. r²SCAN relaxed the structures, at its own lattice. The values in HSE06 and a dielectric-dependent r²SCAN hybrid (15.1% exact exchange, which is 1/ε∞ in r²SCAN) are single points on those. Each supercell's energy follows our DFT code's search for lower electronic states, magnetic ones included. The reference is a perfect supercell of 896 atoms with the same length along the line. Forces are under 0.02 eV/Å, at the k-point (¼, ¼, ¼). Charged cells have Kumagai and Oba's correction, with r²SCAN's static permittivity (a mean of 10.0), and the two cells are aligned by the potential at the atoms farthest from the cores. A charge counts only where our own test finds its carriers bound to the defect, and not spread through the cell or along a core. A carrier that only a hybrid's own relaxation would trap is missed.", "search": "At the core the learned potential PET-MAD made 64 relaxations, from unlike sites and from random leaps. At each charge of the main search another learned potential relaxed 44 starts. DFT relaxed 19 structures: the lowest of those and some sites picked for their strain or bonding, and at other charges its own lowest and some with a bond opened. The perfect crystal was searched likewise, with 12 in DFT.", "known_errors": "This kind of calculation missed its small check against measurements. In Si, r²SCAN binds neutral O 44% and neutral B 90% more strongly than measured, and neutral Au 53% more weakly, though measurements average over sites. A weaker check of sites, mostly against images of nitride alloys, passed with 9 of 10: in eight cases in GaN, AlN and diamond (four from one experiment) r²SCAN puts the solute on the observed side of the core, as its size alone would, and in GaN it picks the dislocation that gathers more Al, but not the one that gathers more Mg. Binding energies in other hosts, and the charge levels, are unchecked. In 15 repeats, a cell with 1.8 times the atoms changed r²SCAN's binding by 0.025 eV (3%) on average, and by up to 0.08 eV (20%) for a charged dopant in GaAs. In 5, a longer line changed it by 0.016 eV (1%) on average. In 29 random cases, two searches from different seeds, one twice as wide and neither with exchanges of atoms, gave main values within 0.05 eV in 25. For a vacancy and an interstitial in SiC they differed by 0.6 and 0.7 eV (19 and 66%). In 6 cases the energy at some charge differed by over 0.1 eV, so the other charges and the levels are less sure. On 67 bindings in 14 semiconductors, r²SCAN in VASP differed by 0.024 eV (2%) on average, and at most by 0.18 eV (43%), for Cu in InP. That leaves out five in which VASP ended in another spin state, and those in which it gave no value. In 58 tests of r²SCAN, PBEsol and RPBE on small cells, these settings gave forces within 0.5% of those at 600 eV with the default cores.", "charge": {"at_the_core": 0, "in_the_perfect_crystal": 1}, "binding_energy_eV": {"r²SCAN": 2.28, "HSE06": 1.98, "dielectric-dependent r²SCAN hybrid": 2.16}, "by_charge": {"+2": {"r²SCAN at the core": "4 C at 1.91–2.10 Å, 0.0 μB", "r²SCAN in the perfect crystal": "4 C at 1.96 Å, 0.0 μB", "binding_eV": {"r²SCAN": 0.8, "HSE06": 0.8}}, "+1": {"r²SCAN in the perfect crystal": "4 C at 1.98–2.01 Å, 1.0 μB", "binding_eV": {"r²SCAN": 1.36, "HSE06": 1.1}}, "0": {"r²SCAN at the core": "4 C at 1.83–2.26 Å, 0.0 μB", "r²SCAN in the perfect crystal": "4 C at 2.03–2.07 Å, 2.0 μB", "binding_eV": {"r²SCAN": 2.31, "HSE06": 2.1}}, "−1": {"r²SCAN at the core": "4 C at 1.83–2.26 Å, 1.0 μB", "r²SCAN in the perfect crystal": "4 C at 2.03–2.10 Å, 3.0 μB, and metastable, as freeing carriers to a band gains 0.13 eV"}, "−2": {"r²SCAN at the core": "4 C at 1.84–2.24 Å, 0.0 μB, but not stable while the clean core is neutral, so the core itself may hold these carriers", "r²SCAN in the perfect crystal": "4 C at 2.05–2.26 Å, 0.0 μB, and metastable, as freeing carriers to a band gains 0.75 eV"}}, "charge_levels": {"about": "Transitions between the charges that count, in eV above the perfect crystal's valence edge, so with no shallow, hydrogen-like ones. HSE06 has only the charges that r²SCAN makes stable in or near its gap, at the core or in the crystal. The core's are given only within the window in which the clean core stays neutral, as judged by the clean array's bands and by opening a bond to trap two carriers.", "r²SCAN": {"crystal's_gap": 2.61, "in_the_perfect_crystal": {"+2/+1": 0.76, "+1/0": 1.34}, "window": [0.48, 2.4], "at_the_core": {"0/−1": 1.83}, "binding_eV_with_the_Fermi_level_at_the_window's_ends": [1.17, 2.88]}, "HSE06": {"crystal's_gap": 3.14, "in_the_perfect_crystal": {"+2/+1": 1.03, "+1/0": 1.69, "0/−1": 3.13}, "window": [0.49, 2.91], "at_the_core": {"+2/0": 0.71, "0/−1": 2.18}, "binding_eV_with_the_Fermi_level_at_the_window's_ends": [0.8, 2.83]}}, "structures_in_r²SCAN": {"about": "Of the main states. Atoms are given in Å from the guest, with z along the line, and at the core y normal to (0001). The crystal's nearest neighbours are 1.89 Å apart. A Löwdin charge depends on its basis, and suits only a comparison of the two places.", "clean_core": {"period_ang": 6.16, "in_6.16_ang_of_line": {"rings_of_3_4_5_or_7_atoms": {"5": 4, "7": 8}, "atoms_without_their_four_usual_neighbours": {"C bonded to 1 C and 3 Si": 4}}, "shortest_and_longest_bonds_ang": {"Si–C": [1.82, 2.0], "C–C": [1.68, 1.69]}, "least_and_greatest_bond_angle_deg": [92, 136]}, "at_the_core": {"ang_from_the_core's_middle": 0.6, "side": "away from the extra half-plane (stretched)", "clean_site's_Voronoi_volume_percent_over_the_crystal's": 5.9, "clean_site's_neighbours": {"C": 4}, "electron's_potential_energy_at_the_clean_site_over_the_far_atoms'_eV": -0.14, "nearest_atoms": "4 C at 1.83–2.26 Å", "ang_off_its_site": 0.44, "host_atoms_that_moved_over_0.3_bonds": 1, "Lowdin_charge_e": 1.16, "moment_added_to_the_cell_muB": 0.0, "atoms": ["W 0.00 0.00 0.00", "C -0.09 -0.79 1.65", "C -0.13 1.98 0.17", "C 2.13 -0.69 0.23", "C 0.51 -0.81 -2.05", "C -2.30 -0.61 0.13", "Si 0.01 -2.59 -1.52", "Si 1.76 2.54 0.21", "Si -1.11 2.55 -1.41", "Si -0.05 -2.64 1.69", "Si 2.95 0.00 -1.26", "Si -0.57 0.06 3.17", "Si -0.67 0.00 -3.19", "C -0.86 -3.16 0.09", "Si -1.10 2.58 1.73", "Si 2.77 -0.02 1.85"]}, "in_the_perfect_crystal": {"nearest_atoms": "4 C at 1.98–2.01 Å", "ang_off_its_site": 0.08, "host_atoms_that_moved_over_0.3_bonds": 0, "Lowdin_charge_e": 1.18, "moment_added_to_the_cell_muB": 1.0, "guest's_Hirshfeld_moment_muB": 0.67, "charge_correction_eV": 0.08, "atoms": ["W 0.00 0.00 0.00", "C -1.90 -0.56 -0.02", "C 0.99 -0.59 1.62", "C 0.98 -0.61 -1.64", "C -0.01 2.01 0.00", "C 0.02 -3.04 -0.01", "Si -1.79 -2.48 -0.01", "Si 0.93 -2.48 1.56", "Si 0.93 -2.49 -1.58", "Si 0.01 0.08 3.11", "Si -2.70 0.09 1.57", "Si 0.01 0.08 -3.12", "Si -2.71 0.09 -1.59", "Si 2.74 0.08 -1.56", "Si 2.75 0.08 1.55", "Si 1.81 2.60 -0.01", "Si -0.89 2.61 -1.57", "Si -0.90 2.62 1.56"]}}, "run_times": ["r²SCAN relaxation of the host alone in the dipole's cell, with a search for lower electronic states, in our DFT code (896 atoms): 516 s on 32 vCPUs (AMD EPYC).", "a search of a defect's sites and shapes, with the learned potential PET-MAD, 2 runs (896 atoms): 281 to 409 s each on 16 vCPUs (AMD EPYC, Intel Xeon).", "r²SCAN relaxation of the defect in the dipole's cell, with a search for lower electronic states, in our DFT code, 19 runs (896 atoms): 44 to 344 s each on one H100.", "relaxations with a learned potential, and not DFT, 10 runs (896 atoms): 7 to 18 s each on one shared H100.", "r²SCAN relaxation of the host after the guest has left, in the dipole's cell, with a search for lower electronic states, in our DFT code, 5 runs (896 atoms): 34 to 36 s each on one H100.", "HSE06 single point of the defect in the dipole's cell, with a search for lower electronic states, in our DFT code, 6 runs (896 atoms): 73 to 163 s each on one H100.", "HSE06 single point of the host alone in the dipole's cell, with a search for lower electronic states, in our DFT code (896 atoms): 58 s on one H200.", "r²SCAN relaxation of carriers that the clean core traps, in the dipole's cell, with a search for lower electronic states, in our DFT code, 2 runs (896 atoms): 707 to 1,144 s each on 32 vCPUs (AMD EPYC).", "HSE06 single point of carriers that the clean core traps, in the dipole's cell, with a search for lower electronic states, in our DFT code (896 atoms): 91 s on one H200.", "dielectric-dependent r²SCAN hybrid single point of the defect in the dipole's cell, with a search for lower electronic states, in our DFT code (896 atoms): 216 s on one H100.", "dielectric-dependent r²SCAN hybrid single point of the host alone in the dipole's cell, with a search for lower electronic states, in our DFT code (896 atoms): 86 s on one H100.", "r²SCAN relaxation of the host alone in the perfect supercell, with a search for lower electronic states, in our DFT code (896 atoms): 455 s on 32 vCPUs (AMD EPYC).", "r²SCAN relaxation of the defect in the perfect supercell, with a search for lower electronic states, in our DFT code, 12 runs (896 atoms): 42 to 209 s each on one H100.", "HSE06 single point of the defect in the perfect supercell, with a search for lower electronic states, in our DFT code, 4 runs (896 atoms): 70 to 134 s each on one H100.", "HSE06 single point of the host alone in the perfect supercell, with a search for lower electronic states, in our DFT code (896 atoms): 61 s on one H200.", "dielectric-dependent r²SCAN hybrid single point of the defect in the perfect supercell, with a search for lower electronic states, in our DFT code (896 atoms): 206 s on one H100.", "dielectric-dependent r²SCAN hybrid single point of the host alone in the perfect supercell, with a search for lower electronic states, in our DFT code (896 atoms): 88 s on one H100."]}